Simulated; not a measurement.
{"fragment": "SiH3Cl", "formula": "SiH3Cl", "covered_by": "Ta*, 27 in the cell, or 17.7 a nm²", "face": "TaSi₂(10-12)", "about": "Part of a network of reactions for the thermal atomic layer deposition of TaSi2 on itself. The slab was cut from the crystal at rev-vdW-DF2's lattice (a = 4.800, c = 6.586 Å), and is 7.6 Å thick, with its lowest 52% of atoms held and Si outermost. In rev-vdW-DF2 it had the lowest surface energy of 24 endings of 6 low-index faces that aren't polar, each in its smallest cell, at chemical potentials midway between those of the film's equilibria with its two neighbouring solids. In rev-vdW-DF2's tests of this slab with Cl, CO and an adatom, a finer k-mesh than the energies' moved an energy of adsorption by up to 0.009 eV (0.6%), a wider cell (where the site was the same) by 0.01 eV (0.7%), and more held layers by 0.06 eV (3.8%), where the percentages are of those energies' mean size.", "method": "Plane-wave PAW DFT in our DFT code. rev-vdW-DF2 made the structures and vibrations, from starts that learned potentials proposed, and r²SCAN+rVV10, optB88-vdW and RPBE are single points on those structures. optB88-vdW is close kin to rev-vdW-DF2, so their agreement shows little. RPBE has no dispersion, so it binds large fragments too weakly, to the slab and to each other. A star marks what is adsorbed. Energies are electronic, with no zero-point energy unless they say so. PET-MAD ran with D3 dispersion. The slab is Ta27Si60, with its lowest 45 atoms held, in a cell of 1.53 nm² by 27.5 Å, with a dipole correction. Its k-mesh is 2×2 shifted for structures and 3×3 shifted for energies, which are extrapolated from a Gaussian smearing of 0.2 eV. Each energy had a search for lower electronic states. rev-vdW-DF2's also tested for a magnet, and the other methods have spin only where it found one. In a bond or a structure the slab's atoms are marked (s) and the layer's (l), and z is from the slab's highest atom under the layer alone. Atoms count as bonded within 1.22 times the sum of their covalent radii plus 0.1 Å, and hollows of different stacking aren't told apart. The layer serves as the surface. Its atoms stay near their places in the lowest arrangement found in which all touch the slab, and none of the slab's moves by over about 1.8 Å. Each energy is taken against that layer alone. Whatever the equation names is added to the whole layer. Whether such a layer would form, or last at a process's temperature, isn't tested here.", "the_layer_alone_in_rev-vdW-DF2": {"copies_by_their_bonds": {"Ta to 1 Si": 9, "Ta to 3 Si and 1 Ta": 4, "Ta to 3 Si and 2 Ta": 3, "Ta to 2 Si and 1 Ta": 3, "Ta to 4 Si and 3 Ta": 3, "Ta to 5 Si and 2 Ta": 3, "Ta to 2 Si": 2}, "contacts_of_bonding_length_between_copies": {"Ta–Ta": 88}, "it_rebuilds_the_face": "It moves atoms of the slab by up to about 1.7 Å."}, "known_errors": ["Against 9 binding energies of H, O and small molecules on Ru, Rh and Ir, derived from measurements, the mean absolute error was 0.33 eV (29% of the mean size) in rev-vdW-DF2, 0.49 (43%) in r²SCAN+rVV10, 0.33 (29%) in optB88-vdW and 0.29 (25%) in RPBE. In rev-vdW-DF2, all of them were too strong. RPBE's error is mostly that of NH₃ and two alkanes, which it binds too weakly or not at all. In rev-vdW-DF2, 7 differences between them of over 0.2 eV (0.61 on average) were 25% off, and 100% had the right sign. So rev-vdW-DF2 missed our pass mark (0.2 eV and 25%, with differences under 50% off and 85% right in sign). Trends between faces are barely tested. No measured case had a halogen, a precursor or a large ligand, or was on Mo or a compound.", "That check is of clean faces. Among spectators only two values were checked, water's binding among O on Ru and CO's barrier to burning among O on Rh (with 0.44 of a layer, against the measured 0.5), and the mean absolute error was 0.18 eV (20% of the mean size) in rev-vdW-DF2, 0.33 (37%) in r²SCAN+rVV10, 0.18 (21%) in optB88-vdW and 0.27 (30%) in RPBE. These are too few for a pass.", "A lower arrangement may exist. A fragment that is no step's reactant has seldom had such a start.", "Of 161 random states and tops on covered faces, a search twice as long from another seed found one lower by over 0.1 eV for 29 (18%), by 1.12 eV at most, and only a higher one for 25. It found one for 1 of the 2 that had none.", "In 14 random cases with no spin in the narrower cells, VASP's r²SCAN+rVV10 gave the saddles' heights over their two ends within 0.008 eV of this program's on average (1.0% of their mean size), and 0.04 eV at worst."], "search": "The learned potential PET-MAD relaxed 40 starts. The starts brought the free molecule down onto the layer, so a lower form may lie behind a barrier. Another learned potential relaxed the lowest again, with more starts. DFT relaxed 4 of the proposed structures.", "outcome": "No minimum was found in which it and the layer both stay whole. In rev-vdW-DF2 the lowest of the starts that broke gave SiH2* + Cl* + H*.", "run_times": ["a search for a fragment's layers with the learned potential PET-MAD (117 atoms): 2,686 s on 16 vCPUs (AMD EPYC).", "anneals by molecular dynamics, and relaxations with a learned potential, and not DFT (114 atoms): 105 s on one shared H100.", "relaxations with a learned potential, and not DFT, 2 runs (114 to 119 atoms): 2 to 12 s each on one shared H100.", "rev-vdW-DF2 relaxation of a slab in our DFT code, 8 runs (114 to 119 atoms): 230 to 2,544 s each on 16 vCPUs (AMD EPYC, Intel Xeon).", "rev-vdW-DF2 single point on a slab in our DFT code, with a search for lower electronic states, 2 runs (114 atoms): 65 to 702 s each on 16 vCPUs (AMD EPYC).", "a search for a fragment's poses with the learned potential PET-MAD (119 atoms): 435 s on 16 vCPUs (AMD EPYC).", "a run of our DFT code that needed more memory (114 atoms): 266 s on 16 vCPUs (AMD EPYC).", "rev-vdW-DF2 single point on a slab in our DFT code, with a search for lower electronic states (114 atoms): 350 s on 32 vCPUs (AMD EPYC).", "r²SCAN+rVV10 single point on a slab in our DFT code, with a search for lower electronic states (114 atoms): 786 s on 16 vCPUs (Intel Xeon).", "optB88-vdW single point on a slab in our DFT code, with a search for lower electronic states (114 atoms): 466 s on 16 vCPUs (Intel Xeon).", "RPBE single point on a slab in our DFT code, with a search for lower electronic states (114 atoms): 189 s on 16 vCPUs (AMD EPYC)."]}